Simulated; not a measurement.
{"formula": "SrLaAsSe", "space_group": "R3m", "property": "lattice thermal conductivity", "of": {"temperature_K": 600}, "method": {"name": "the phonons' Boltzmann equation with three-phonon, four-phonon and isotope scattering, and wave-like tunnelling between branches, on forces from r²SCAN+rVV10", "program": "The DFT code, phono3py 4.13 and FourPhonon 1.3, with our own scripts for the force constants", "known_error": "In our test of r²SCAN near 300 K on 44 crystals that are bonded in three dimensions, it lay typically 13% above single crystals' measured values and 50% above polycrystals', and one in ten was off by a factor of 2."}, "notes": ["The crystal is taken as perfectly ordered, and any mixing of its elements on one kind of site, as in a solid solution, would usually lower the conductivity, and greatly if their masses differ widely.", "The conductivity is a mean over directions, for the perfect lattice as it is at 0 K, whether or not that survives to this temperature.", "The force constants were fitted to the forces in 150 randomly displaced supercells, with Born charges found by perturbation theory with r²SCAN.", "The strongest bonds set the cubic forces' share, which says little of a loosely held atom.", "The carriers' medians are weighted by the heat that each mode carries, and that of the free path needn't be the product of the other two. These medians follow whichever modes still carry the heat, so more scattering can raise them.", "Branches are counted from the lowest at each wavevector.", "The phonons' mesh has 3,249 wavevectors, and a listed mode's share of the heat is that of all its equivalent wavevectors together. The modes nearest Γ also stand for the longer waves that the mesh misses, so their shares, and those of the lowest frequencies, depend on the mesh. The four-phonon rates are sampled at random, so the lifetime and share of a mode that is scattered mostly that way can be far off.", "Tunnelling between branches is in the conductivity, and is left out of the shares of the heat and of the medians.", "Wavevectors q are in the reciprocal axes of the conventional cell.", "The remaining notes are on the crystal's structure and ground state.", "The gap in r²SCAN+rVV10 is typically 20 to 30% too narrow, by our tests."], "values": {"conductivity_W_per_m_K": 4.0, "conductivity_by_axis_W_per_m_K": {"a": 4.4, "b": 4.4, "c": 3.2}, "isotopically_pure_conductivity_W_per_m_K": 4.0, "conductivity_in_100_nm_grains_W_per_m_K": 3.2, "conductivity_by_axis_within_one_100_nm_grain_W_per_m_K": {"a": 3.5, "b": 3.5, "c": 2.5}, "frequency_below_which_heat_is_carried_in_100_nm_grains_cm-1": {"50%": 73, "90%": 113}, "percent_of_heat_by_the_lowest_three_branches_in_100_nm_grains": 77, "lattice_thermal_diffusivity_mm2_per_s": 2.9, "isochoric_heat_capacity_MJ_per_m3_K": 1.36, "heat_carriers": {"median_free_path_nm": 20, "median_speed_km_per_s": 1.9, "median_lifetime_ps": 9.4, "percent_of_heat_capacity_that_carries_half_the_heat": 5.5}, "frequency_below_which_heat_is_carried_cm-1": {"50%": 68, "90%": 109}, "percent_of_heat_by_frequency_cm-1": {"0 to 20": 5, "20 to 40": 16, "40 to 60": 20, "60 to 80": 26, "80 to 100": 19, "100 to 120": 8, "120 to 140": 2, "over 140": 4}, "percent_of_heat_by_branch": {"1": 35, "2": 24, "3": 22, "4": 6, "5": 7, "6": 1, "7 to 12": 5}, "modes_that_carry_the_most_heat": [{"branch": 1, "at": "q = (1/19, 1/19, 0)", "equivalent_wavevectors": 6, "frequency_cm-1": 18, "speed_km_per_s": 2.3, "lifetime_ps": 140, "percent_of_heat": 1.6}, {"branch": 3, "at": "q = (1/19, 0, 0)", "equivalent_wavevectors": 6, "frequency_cm-1": 20, "speed_km_per_s": 4.5, "lifetime_ps": 20, "percent_of_heat": 1.1}, {"branch": 3, "at": "q = (0, 0, 1/3)", "equivalent_wavevectors": 2, "frequency_cm-1": 21, "speed_km_per_s": 4.0, "lifetime_ps": 58, "percent_of_heat": 1.1}, {"branch": 1, "at": "q = (0, 1/19, 1/3)", "equivalent_wavevectors": 6, "frequency_cm-1": 16, "speed_km_per_s": 2.4, "lifetime_ps": 68, "percent_of_heat": 1.0}, {"branch": 1, "at": "q = (1/19, 1/19, 2/3)", "equivalent_wavevectors": 12, "frequency_cm-1": 29, "speed_km_per_s": 2.1, "lifetime_ps": 60, "percent_of_heat": 1.0}, {"branch": 2, "at": "q = (1/19, 0, 1/3)", "equivalent_wavevectors": 6, "frequency_cm-1": 16, "speed_km_per_s": 2.4, "lifetime_ps": 57, "percent_of_heat": 0.9}, {"branch": 3, "at": "q = (0, 1/19, 1/3)", "equivalent_wavevectors": 6, "frequency_cm-1": 29, "speed_km_per_s": 4.2, "lifetime_ps": 18, "percent_of_heat": 0.8}, {"branch": 1, "at": "q = (1/19, 0, 1/3)", "equivalent_wavevectors": 6, "frequency_cm-1": 16, "speed_km_per_s": 2.3, "lifetime_ps": 60, "percent_of_heat": 0.8}], "heat_capacity_weighted_anharmonic_linewidth_percent_of_frequency": 1.7, "cubic_forces_at_classical_thermal_displacements_percent_of_harmonic": 25, "four_phonon_percent_of_heat_carrying_phonons_scattering": 21, "tunnelling_percent_of_conductivity": 2}, "structure": {"cell": {"a": 4.402, "c": 21.583}, "sites": [["Sr", "3a", 0, 0, 0], ["La", "3a", 0, 0, 0.4933], ["As", "3a", 0, 0, 0.753], ["Se", "3a", 0, 0, 0.2456]], "relaxed_in": "r²SCAN+rVV10", "starting_structure": "a calculated one from the Alexandria database"}, "ground_state": {"method": "r²SCAN+rVV10", "program": "dft", "energy_above_hull_meV_per_atom": 65, "magnetic_order": "none"}, "notes_on_the_results": {"notes": ["The conductivity would be 44% higher without four-phonon scattering, and 2% lower in the relaxation-time approximation. The rise without four-phonon scattering is more than those collisions' share suggests, partly since it rests on modes with little other scattering, which are sampled coarsely.", "Our own correction for the longest sound waves, which phono3py's mesh samples poorly, gives 4% of the conductivity.", "The grains' walls are taken to scatter every phonon. The conductivity in grains includes 0.10 W/(m K) of tunnelling, which was calculated again with the walls' scattering added to the modes' widths. The values by axis within one grain include tunnelling.", "By the fitted force constants, the lowest optical mode at Γ is 96 cm⁻¹, moving the atoms mostly perpendicular to c, with 50% of its kinetic energy on La, 40% on Sr and 10% on Se; and the lowest mode of the waves that double the cell, at q = (0, 0, 3/2), is 53 cm⁻¹, moving the atoms mostly perpendicular to c, with 65% of its kinetic energy on La and 23% on As. A mode can be low because its atoms are heavy, so these shares needn't show which atom is held most loosely.", "A separate calculation of its harmonic spectrum, by frozen waves, found no imaginary mode at its own wavevectors."]}, "run_times": {"this_property": ["Drawing of randomly displaced supercells: 1 s on 4 vCPUs (AMD EPYC).", "r²SCAN+rVV10 single point, 98 runs: from 9 s (20 atoms, 18 k-points) to 23 s (32 atoms, 18 k-points) on 16 vCPUs (AMD EPYC), summing to 20 min.", "r²SCAN+rVV10 single point, 56 runs: from 9 s (16 atoms, 12 k-points) to 28 s (20 atoms, 12 k-points) on 4 vCPUs (AMD EPYC), summing to 20 min.", "r²SCAN DFPT permittivity and Born charges with their ground state (4 atoms, 196 k-points, further k-points of its own for the field's response): 71 s on 4 vCPUs (AMD EPYC).", "phono3py and FourPhonon, phonon Boltzmann transport with three-phonon scattering and randomly sampled four-phonon processes, after a fit of force constants to given forces (4 atoms, 3,249 three-phonon q-points): 2.4 min on 16 vCPUs (AMD EPYC).", "Together these used 7.3 vCPU-hours."]}}